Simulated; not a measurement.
{"formula": "Li2AlH5", "space_group": "Cmcm", "property": "spin–orbit splittings at the band edges", "method": {"name": "r²SCAN with spin–orbit coupling", "program": "dft", "known_error": "In our tests on 11 semiconductors with no atom heavier than tellurium, r²SCAN's split-off energies were typically 5% under the measured ones (in Carrier and Wei, arXiv:cond-mat/0403409), while its gaps are usually too narrow, and its spin splittings have had only one test against measurement (Sakano et al., arXiv:1205.3005)."}, "notes": ["The bands, and so the gap, were made self-consistent with spin–orbit coupling, with no atom moved.", "The crystal has an inversion, which with time reversal keeps every level twofold, so no band's spins are split.", "Coordinates of k are in the reciprocal axes of the conventional cell.", "The remaining notes are on the crystal's structure and ground state.", "The gap in r²SCAN is typically 20 to 30% too narrow, by our tests."], "structure": {"cell": {"a": 3.479, "b": 9.494, "c": 9.107}, "sites": [["Li", "8f", 0, 0.1362, 0.0622], ["Al", "4c", 0, 0.8271, 0.25], ["H", "4c", 0, 0.3048, 0.25], ["H", "8f", 0, 0.0503, 0.6181], ["H", "8f", 0, 0.2993, 0.6086]], "relaxed_in": "r²SCAN", "starting_structure": "a calculated one, made by putting other elements into a structure from the Materials Project or the Crystallography Open Database and relaxing it with the learned potential PET-OMat"}, "values": {"r²SCAN_gap_without_the_coupling_eV": 3.52, "r²SCAN_gap_with_the_coupling_eV": 3.52, "valence_top_at": "Γ", "conduction_bottom_at": "near k = (0.34, 0, 0)", "valence_spin_splitting_meV": 0, "valence_spin_splitting_coefficient_α_eV_Å": 0, "conduction_spin_splitting_meV": 0, "conduction_spin_splitting_coefficient_α_eV_Å": 0}, "ground_state": {"method": "r²SCAN", "program": "dft", "energy_above_hull_meV_per_atom": 20, "magnetic_order": "none"}, "notes_on_the_results": {"notes": ["Without the coupling, neither edge is a threefold level that lies clear of the other bands, so no split-off energy is given."]}, "run_times": {"this_property": ["r²SCAN+SOC single point with band energies (16 atoms, 80 k-points, with a search for the band edges over many further k-points): 6 s on 16 vCPUs (Intel Xeon)."]}}